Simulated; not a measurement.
{"formula": "C12H11IO", "space_group": "P-1", "property": "refractive index and optical absorption", "method": {"name": "r²SCAN+rVV10 by independent particles, moved to HSE06's gap, without excitons, local fields, phonons or spin–orbit coupling", "program": "dft", "known_error": "In our tests on three crystals of molecules or rare-gas atoms the refractive index was 6 to 9% too high, partly because their relaxed cells are denser than the measured ones."}, "notes": ["Local fields, which are strong in a molecule or a molecular ion, would lower the index most along its bonds, and can halve the birefringence, though they hardly changed a carbonate's. If p, d or f levels of I form a band edge, spin–orbit coupling mixes them, which can brighten a weak or forbidden transition, though not one that parity forbids, and can shrink the spread between polarisations.", "The onsets rest on HSE06's gap, which is too narrow in such crystals, and leave out excitons, which lower a real edge and so take back much of that error, or reverse it. In our two tests, that gap lay 0.3 and 0.4 eV above the measured edge of absorption.", "Coordinates of k are in the reciprocal axes of the conventional cell.", "The remaining notes are on the crystal's structure and ground state.", "In a crystal of molecules, the gap in r²SCAN+rVV10 was typically 35 to 45% narrower than by G₀W₀ in our tests."], "caution": "Some of these results are doubtful; see the notes after them.", "values": {"refractive_index_at_long_wavelengths": 1.8, "electronic_permittivity": 3.23, "refractive_index_at_589_nm": 1.84, "refractive_index_at_589_nm_by_polarisation": {"nearly perpendicular to the ac plane": 1.77, "at 37° from c": 1.83, "at 36° from a": 1.92}, "birefringence_at_long_wavelengths": 0.13, "birefringence_at_589_nm": 0.148, "abbe_number": 27, "onset_of_direct_absorption_at_1_per_μm_eV": 4.71, "onset_above_band_gap_eV": 0.16, "onset_of_direct_absorption_at_10_per_μm_eV": 4.98, "direct_absorption_at_589_nm_per_μm": 0, "efficiency_of_an_ideal_solar_cell_0.5_μm_thick_by_direct_absorption_percent": 0.0}, "structure": {"cell": {"a": 6.538, "b": 8.521, "c": 9.637, "alpha": 108.2, "beta": 89.8, "gamma": 95.89}, "sites": [["C", "2i", 0.0265, 0.3881, 0.1621], ["C", "2i", 0.011, 0.6753, 0.7101], ["C", "2i", 0.0549, 0.1892, 0.4655], ["C", "2i", 0.1058, 0.8242, 0.0415], ["C", "2i", 0.1171, 0.2369, 0.3451], ["C", "2i", 0.1324, 0.7697, 0.4708], ["C", "2i", 0.1849, 0.5601, 0.8681], ["C", "2i", 0.1988, 0.6349, 0.6479], ["C", "2i", 0.2607, 0.6819, 0.527], ["C", "2i", 0.2677, 0.7067, 0.9974], ["C", "2i", 0.3086, 0.5407, 0.728], ["C", "2i", 0.4562, 0.726, 0.0546], ["H", "2i", 0.0789, 0.8659, 0.1588], ["H", "2i", 0.1517, 0.4894, 0.1854], ["H", "2i", 0.1519, 0.1198, 0.5102], ["H", "2i", 0.1494, 0.9353, 0.0082], ["H", "2i", 0.1807, 0.8087, 0.3777], ["H", "2i", 0.1685, 0.446, 0.8981], ["H", "2i", 0.2613, 0.2035, 0.2938], ["H", "2i", 0.3024, 0.4094, 0.6632], ["H", "2i", 0.4073, 0.6525, 0.4777], ["H", "2i", 0.4288, 0.358, 0.9873], ["H", "2i", 0.4708, 0.588, 0.7522], ["O", "2i", 0.08, 0.2653, 0.0317], ["I", "2i", 0.4282, 0.067, 0.7719]], "relaxed_in": "r²SCAN+rVV10", "starting_structure": "a measured one from the Crystallography Open Database"}, "ground_state": {"method": "r²SCAN+rVV10", "program": "dft", "energy_above_hull_meV_per_atom": 206, "magnetic_order": "none"}, "notes_on_the_results": {"notes": ["Every transition is moved up by 0.84 eV, which makes the least direct gap 4.62 eV, as in HSE06. The band gap in HSE06 is 4.55 eV, and without phonons nothing is absorbed between the two.", "The transition across r²SCAN+rVV10's least direct gap, at a point near k = (0.44, −0.2, 0.2), is weak: its Kane energy 2|p|²/m is 0.10 eV, as a mean over polarisations. The first transition at that point whose mean Kane energy is 1 eV or more lies 1.21 eV higher.", "Some polarisation reaches 1 per μm at 4.62 eV, and at 5.01 eV all of them do, a spread of 0.39 eV. The first polarisation lies at 42° from b and the last at 49° from b, 90° apart.", "Up to 12 eV, the mean ε₂, smoothed by 0.1 eV, has peaks of 5.0 at 5.9 eV and 2.6 at 8.6 eV.", "Spin–orbit coupling, which is left out, narrows the least direct gap by 0.06 eV, and may move the onsets by as much.", "The remaining notes are on the crystal's structure and ground state.", "Its volume ends 7% smaller than in the measured structure from which it began. The calculation leaves out thermal and zero-point expansion."]}, "run_times": {"this_property": ["HSE06 single point with band energies (50 atoms, 12 k-points, bands at 8 k-points): 66 s on 16 vCPUs (Intel Xeon).", "r²SCAN+rVV10 single point with independent-particle optics (50 atoms, 36 k-points, 18-point k-mesh for the optics, 204 bands, k·p interpolation between the k-points): 32 s on 16 vCPUs (Intel Xeon).", "r²SCAN+rVV10 single point with independent-particle optics (50 atoms, 36 k-points, 1 k-point for the optics, 76 empty bands): 35 s on 16 vCPUs (Intel Xeon).", "Together these used 35 vCPU-minutes."]}}